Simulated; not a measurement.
{"formula": "LiIn2PaS6", "space_group": "R3", "property": "band gap", "method": {"name": "HSE06, without phonons or spin–orbit coupling, but for the values that name the coupling", "program": "dft", "known_error": "In our three tests on gaps that end in an empty f level, HSE06 without spin–orbit coupling lay 0 to 1.1 eV above the measured optical gap."}, "notes": ["HSE06's band edges were sought on its k-mesh, at points where the ground state's bands lie at or near their edges, and where its own levels pointed to a narrower gap. So a place that symmetry doesn't fix is usually taken from those bands, and is only rough.", "The change that spin–orbit coupling makes to the gap is from HSE06 made self-consistent with it.", "Coordinates of k are in the reciprocal axes of the conventional cell.", "The remaining notes are on the crystal's structure and ground state.", "Few compounds of Pa have been made, so a missing competing phase is likelier than usual."], "values": {"band_gap_eV": 2.64, "gap_type": "indirect", "valence_top_at": "near k = (0.25, 0.3, 0.42)", "conduction_bottom_at": "near k = (0, 0, 0.5)", "least_direct_gap_eV": 2.67, "least_direct_gap_at": "near k = (0, 0, 0.5)", "band_gap_with_spin_orbit_eV": 2.6, "least_direct_gap_with_spin_orbit_eV": 2.65}, "structure": {"cell": {"a": 6.591, "c": 18.058}, "sites": [["Li", "3a", 0, 0, 0], ["In", "3a", 0, 0, 0.1985], ["In", "3a", 0, 0, 0.7021], ["Pa", "3a", 0, 0, 0.5068], ["S", "9b", 0.0004, 0.6889, 0.5994], ["S", "9b", 0.0048, 0.3107, 0.0966]], "relaxed_in": "r²SCAN", "starting_structure": "a calculated one from the Alexandria database"}, "ground_state": {"method": "r²SCAN", "program": "dft", "energy_above_hull_meV_per_atom": 80, "band_gap_eV": 2.04, "band_gap_with_spin_orbit_eV": 1.9, "magnetic_order": "none"}, "run_times": {"this_property": ["HSE06 single point with band energies, 2 runs (10 atoms): 30 s (16 k-points, bands at 4 k-points) and 2.3 min (50 k-points, bands at 8 k-points) on 16 vCPUs (Intel Xeon).", "HSE06+SOC single point with band energies (10 atoms, 16 k-points, bands at 4 k-points): 2.5 min on 16 vCPUs (Intel Xeon).", "Together these used 85 vCPU-minutes."]}}